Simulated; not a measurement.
{"formula": "V5Ge2As", "space_group": "I4/mcm", "property": "optical response and colour of a metal", "method": {"name": "r²SCAN", "program": "dft", "known_error": "In our tests on 21 metals, its reflectance near 633 nm missed the measured one by 4 percentage points in the median, but by 19 to 28 in copper, TiN and AuAl₂, and in an earlier test by 38 in VN."}, "notes": ["The spectrum is that of independent particles, without local fields or spin–orbit coupling. The free electrons' damping isn't calculated, but taken as 0.1 eV. The transitions between bands are smeared by 0.1 eV, and their lifetimes, which would smooth peaks and dips, are left out.", "A reflectance is a flat surface's at normal incidence, and the colour is that of its mirror reflection in daylight. They and ε are means over polarisations. The film is free-standing and has that mean ε, and the sunlight is AM1.5G. The sphere is far smaller than the wavelength, and a value for a range is a mean over photon energy.", "The lowest plasmon is taken as the first energy at which ε₁ rises through zero with an ε₂ under 2, or under 5 if that zero is sharp. The strongest peak of energy loss can lie far higher. Over 8 eV ε₁ often grazes zero, so the plasmon can be many eV wide, and another zero could have counted. Its energy hasn't been tested against measurement."], "structure": {"cell": {"a": 6.264, "c": 11.202}, "sites": [["V", "4c", 0, 0, 0], ["V", "16l", 0.1608, 0.6608, 0.1563], ["Ge", "8h", 0.361, 0.861, 0], ["As", "4a", 0, 0, 0.25]], "relaxed_in": "r²SCAN", "starting_structure": "a calculated one from the Alexandria database"}, "values": {"unscreened_plasma_energy_of_free_electrons_eV": 3.72, "least_unscreened_plasma_energy_over_polarisations_eV": 3.48, "polarisation_of_plasmon_and_onset": "none, as they are those of the mean ε", "lowest_plasmon_eV": 20.65, "interband_onset_eV": null, "reflectance_percent": {"450 nm": 51, "550 nm": 53, "633 nm": 54, "650 nm": 54}, "permittivity_at_633_nm": {"ε1": 1.6, "ε2": 22}, "interband_ε2": {"0.5 eV": 87, "0.75 eV": 39, "1 eV": 30, "1.25 eV": 23, "1.5 eV": 24, "2 eV": 22, "3 eV": 13, "5 eV": 9.7}, "colour_CIELAB": {"L*": 78, "a*": -1, "b*": 3, "C*": 3}, "sunlight_absorbed_by_an_opaque_piece_percent": 42, "daylight_through_a_10_nm_film_percent": 22, "width_of_hyperbolic_range_eV": 0.0, "absorption_of_a_small_sphere_in_water_um2_per_um3": {"400 to 700 nm": 15, "700 to 1350 nm": 5.6}, "mean_interband_ε2_from_800_to_2500_nm": 35}, "ground_state": {"method": "r²SCAN", "program": "dft", "energy_above_hull_meV_per_atom": 91, "magnetic_order": "none"}, "notes_on_the_results": {"notes": ["The free electrons' plasma energy is 3.72 eV (3.8 across c and 3.5 along c). The mean ε₁ first rises through zero at 1.33 eV, but with an ε₂ of 23 that is too damped to count as a plasmon. The lowest zero that is sharp, or has little loss, is the plasmon at 20.65 eV.", "Up to 8 eV, the mean ε₂ of the transitions between bands has a local peak of 11 at 6.6 eV. It is already over 1 at 0.3 eV, the lowest energy that is looked at, so no onset is given. A clear window, in which it stays under 1 just above the plasmon, is looked for only where the plasmon lies under 5 eV.", "At 633 nm, depending on the polarisation, it reflects 55% across c and 52% along c, a contrast of 4 points by the unrounded values.", "The absorption of a small sphere of it in water has no strong, clear peak between 0.5 and 5 eV, but rises to 44 μm² per μm³ by 5 eV. The sphere's plasmon needs ε₁ near −3.5 and a small ε₂.", "From 1.27 eV to 1.85 eV, ε₁ is negative for one polarisation and positive for another, and that is the widest of several such stretches. But to count as hyperbolic it has to be larger in size than ε₂ in both, and no such range is 0.05 eV wide. Within that stretch it comes nearest at 1.60 eV, where ε is 3.1 + 24i across c and −2.8 + 23i along c."]}, "run_times": {"this_property": ["r²SCAN single point with independent-particle optics (16 atoms, 288 k-points, 144-point k-mesh for the optics, 232 bands, k·p interpolation between the k-points): 2.9 min on 4 vCPUs (Intel Xeon)."]}}